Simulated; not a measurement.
{"series": "CH2CCC* → CHCCC* + H*, on the clean faces of conductors", "what_changes": "the face", "about": "These values are gathered from the members' own records, and the series may have further members that aren't given here. A pair of members is compared in the methods that have both. The methods disagree on it if two put it in opposite orders, each by more than any stated margin, and it's otherwise too close to tell if one is within that margin. Signs are counted likewise. A percentage is null where the mean size is within the margin. Agreement between methods doesn't show that they're right.", "quantities": [{"quantity": "the reaction's energy, in eV", "methods_and_checks": ["Plane-wave PAW DFT. rev-vdW-DF2 made the structures and vibrations, from starts that learned potentials proposed, and r²SCAN+rVV10, optB88-vdW and RPBE are single points on those structures. optB88-vdW is close kin to rev-vdW-DF2, so their agreement shows little, and RPBE has no dispersion, so it binds large fragments too weakly. A star marks what is adsorbed. Each fragment is alone in its cell on a clean face, where a film that grows is crowded and rough. Energies are electronic, with no zero-point energy unless they say so. Against 9 binding energies of H, O and small molecules on Ru, Rh and Ir, derived from measurements, the mean absolute error was 0.33 eV (29% of the mean size) in rev-vdW-DF2, 0.49 (43%) in r²SCAN+rVV10, 0.33 (29%) in optB88-vdW and 0.29 (25%) in RPBE. In rev-vdW-DF2, all of them were too strong. RPBE's error is mostly that of NH₃ and two alkanes, which it binds too weakly or not at all. In rev-vdW-DF2, 7 differences between them of over 0.2 eV (0.61 on average) were 25% off, and 100% had the right sign. So rev-vdW-DF2 missed our pass mark (0.2 eV and 25%, with differences under 50% off and 85% right in sign). Trends between faces are barely tested. No measured case had a halogen, a precursor or a large ligand, or was on Mo or a compound."], "members": [{"member": "Ru(0001)", "rev-vdW-DF2": -0.12, "r²SCAN+rVV10": -0.19, "optB88-vdW": -0.02, "RPBE": 0.0}, {"member": "ScSi(010)", "rev-vdW-DF2": 0.41, "r²SCAN+rVV10": 0.42, "optB88-vdW": 0.34, "RPBE": 0.35}], "agreement": {"margin": 0.05, "all methods but RPBE": {"on_each_member's_sign": {"agree": 1, "disagree": 0, "too_close_to_tell": 1}, "on_each_pair's_order": {"agree": 1, "disagree": 0}}, "all methods": {"on_each_member's_sign": {"agree": 1, "disagree": 0, "too_close_to_tell": 1}, "on_each_pair's_order": {"agree": 1, "disagree": 0}}, "r²SCAN+rVV10 against rev-vdW-DF2": {"on_each_member's_sign": {"agree": 2, "disagree": 0}, "on_each_pair's_order": {"agree": 1, "disagree": 0}, "mean_difference": -0.03, "mean_absolute_difference_as_percent_of_the_mean_size": 15.1, "mean_absolute_difference_in_changes_between_members_as_percent_of_their_mean_size": 15.1}, "optB88-vdW against rev-vdW-DF2": {"on_each_member's_sign": {"agree": 1, "disagree": 0, "too_close_to_tell": 1}, "on_each_pair's_order": {"agree": 1, "disagree": 0}, "mean_difference": 0.015, "mean_absolute_difference_as_percent_of_the_mean_size": 32.1, "mean_absolute_difference_in_changes_between_members_as_percent_of_their_mean_size": 32.1}, "RPBE against rev-vdW-DF2": {"on_each_member's_sign": {"agree": 1, "disagree": 0, "too_close_to_tell": 1}, "on_each_pair's_order": {"agree": 1, "disagree": 0}, "mean_difference": 0.03, "mean_absolute_difference_as_percent_of_the_mean_size": 34.0, "mean_absolute_difference_in_changes_between_members_as_percent_of_their_mean_size": 34.0}}}, {"quantity": "the barrier, as the rise from the reactants to the highest of them, the top and the products, in eV", "methods_and_checks": ["Plane-wave PAW DFT. rev-vdW-DF2 made the structures and vibrations, from starts that learned potentials proposed, and r²SCAN+rVV10, optB88-vdW and RPBE are single points on those structures. optB88-vdW is close kin to rev-vdW-DF2, so their agreement shows little, and RPBE has no dispersion, so it binds large fragments too weakly. A star marks what is adsorbed. Each fragment is alone in its cell on a clean face, where a film that grows is crowded and rough. Energies are electronic, with no zero-point energy unless they say so. Against 15 barriers of small molecules on Ru, Rh, Ir and NiAl, derived from measurements (three are those of functionals that match molecular beams, one of them RPBE), the mean absolute error was 0.41 eV (46% of the mean size) in rev-vdW-DF2, 0.50 (55%) in r²SCAN+rVV10, 0.35 (39%) in optB88-vdW and 0.16 (18%) in RPBE. On average rev-vdW-DF2 put the 7 from the gas 0.56 eV (77%) too low, the 5 splittings on the surface 0.29 eV (31%) too low and the 3 recombinations 0.28 eV (22%) too high. In rev-vdW-DF2, 29 differences between them of over 0.2 eV (0.87 on average) were 58% off, and 86% had the right sign. So rev-vdW-DF2 missed our pass mark (0.2 eV and 25%, with differences under 50% off and 85% right in sign). RPBE met it. Trends between faces are barely tested. No measured case had a halogen, a precursor or a large ligand, or was on Mo or a silicide."], "members": [{"member": "Ru(0001)", "rev-vdW-DF2": 0.62, "r²SCAN+rVV10": 0.59, "optB88-vdW": 0.71, "RPBE": 0.72}, {"member": "ScSi(010)", "rev-vdW-DF2": 1.08, "r²SCAN+rVV10": 1.17, "optB88-vdW": 1.1, "RPBE": 1.16}], "agreement": {"margin": 0.05, "all methods but RPBE": {"on_each_member's_sign": {"agree": 2, "disagree": 0}, "on_each_pair's_order": {"agree": 1, "disagree": 0}}, "all methods": {"on_each_member's_sign": {"agree": 2, "disagree": 0}, "on_each_pair's_order": {"agree": 1, "disagree": 0}}, "r²SCAN+rVV10 against rev-vdW-DF2": {"on_each_member's_sign": {"agree": 2, "disagree": 0}, "on_each_pair's_order": {"agree": 1, "disagree": 0}, "mean_difference": 0.03, "mean_absolute_difference_as_percent_of_the_mean_size": 7.1, "mean_absolute_difference_in_changes_between_members_as_percent_of_their_mean_size": 26.1}, "optB88-vdW against rev-vdW-DF2": {"on_each_member's_sign": {"agree": 2, "disagree": 0}, "on_each_pair's_order": {"agree": 1, "disagree": 0}, "mean_difference": 0.055, "mean_absolute_difference_as_percent_of_the_mean_size": 6.5, "mean_absolute_difference_in_changes_between_members_as_percent_of_their_mean_size": 15.2}, "RPBE against rev-vdW-DF2": {"on_each_member's_sign": {"agree": 2, "disagree": 0}, "on_each_pair's_order": {"agree": 1, "disagree": 0}, "mean_difference": 0.09, "mean_absolute_difference_as_percent_of_the_mean_size": 10.6, "mean_absolute_difference_in_changes_between_members_as_percent_of_their_mean_size": 4.3}}}]}